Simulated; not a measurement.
{"formula": "Rb2LiTaSe4", "space_group": "Fddd", "property": "Bader charges", "method": {"name": "r²SCAN+rVV10, with Bader's analysis of the density", "program": "our DFT code", "known_error": "In our tests on over 100 crystals, our DFT code's and VASP's mean charges of an element differed by 0.01 e in the median, and by about 0.3 e at most, in perchlorates, where our DFT code's match a calculation with all the electrons."}, "notes": ["A Bader charge is not an oxidation state: in a salt it's usually smaller, and in an alloy it also counts how the atoms share the space.", "Our own script averages the atoms' charges, and gives any maximum of the density on a bond between two like atoms of a non-metal or metalloid to those atoms.", "The values leave out spin–orbit coupling.", "The remaining notes are on the crystal's structure and ground state.", "The gap in r²SCAN+rVV10 is typically 20 to 30% too narrow, by our tests."], "structure": {"origin_choice": 2, "cell": {"a": 6.031, "b": 13.653, "c": 24.566}, "sites": [["Rb", "16g", 0.125, 0.125, 0.3026], ["Li", "8a", 0.125, 0.125, 0.125], ["Ta", "8b", 0.125, 0.125, 0.625], ["Se", "32h", 0.1095, 0.2733, 0.8202]], "relaxed_in": "r²SCAN+rVV10", "starting_structure": "a calculated one from the Alexandria database"}, "values": {"mean_charges_e": {"Rb": 0.84, "Li": 0.86, "Ta": 1.79, "Se": -1.08}, "mean_basin_volumes_Å3": {"Rb": 30.6, "Li": 3.5, "Ta": 16.2, "Se": 42.9}}, "ground_state": {"method": "r²SCAN+rVV10", "program": "our DFT code", "energy_above_hull_meV_per_atom": 25, "magnetic_order": "none"}, "notes_on_the_results": {"notes": ["The remaining notes are on the crystal's structure and ground state.", "The crystal lies 25 meV per atom above another structure of this formula, one built by analogy with a form of Rb₂CuTaSe₄, in space group Fddd too but with its atoms arranged differently."]}, "run_times": {"this_property": ["Our DFT code, r²SCAN+rVV10 single point with Bader charges (16 atoms, 80 k-points): 22 s on 16 vCPUs (Intel Xeon)."]}}